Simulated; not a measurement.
{"formula": "EuGa2(SeO3)4", "space_group": "P2/m", "property": "Mössbauer parameters", "of": {"nucleus": "151Eu"}, "method": {"name": "r²SCAN", "program": "dft", "known_error": "In our tests its isomer shifts missed 26 measured ones by 1.3 mm/s on average, of a range of 14."}, "notes": ["The parameters are for atoms at rest. Velocities are for the γ ray of 21.54 keV. The coupling is eQVzz, for the ground level's tabulated quadrupole moment Q of +903 mb (Stone, IAEA, INDC(NDS)-0833, 2021).", "The isomer shift is against EuF₃, from the density at the nucleus by a straight line that is fitted to the measured shifts of 26 sites. It spreads the shifts of Eu(II) about half as widely again as they are measured. For Eu(III) it has held only in oxides and a fluoride. Beside Cl and Br, r²SCAN left that ion partly divalent, and its shift 4 mm/s too low. We haven't compared this nucleus's calculated couplings with measured ones.", "Spin–orbit coupling is left out, which can move the gradients at and beside Eu. In our tests it moved some heavy elements' by next to nothing, and Bi's in Bi₂Se₃ by over half.", "The gradients are those of the magnetic state, whose order, uneven filling of the orbitals or slight distortion can give a site a gradient or an asymmetry that the structure's symmetry forbids.", "Where the asymmetry is near 1, the signs and Vzz's axis say little.", "The line was fitted to shifts from −13.6 to +0.8 mm/s, so one outside that range may be further off.", "The remaining notes are on the crystal's structure and ground state.", "r²SCAN can make the volume of a compound of divalent Eu 5% too small.", "r²SCAN puts europium's filled 4f states too high, so the real gap may be much wider than r²SCAN's.", "r²SCAN can choose the wrong magnetic order, or give one to a crystal that really has none."], "caution": "The crystal's structure or ground state is in some doubt; see the notes after the results.", "structure": {"cell": {"a": 7.021, "b": 5.319, "c": 7.098, "beta": 91.49}, "sites": [["Eu", "1a", 0, 0, 0], ["Ga", "1c", 0, 0, 0.5], ["Ga", "1e", 0.5, 0.5, 0], ["Se", "2m", 0.4139, 0, 0.7785], ["Se", "2n", 0.2081, 0.5, 0.3946], ["O", "2m", 0.2704, 0, 0.5844], ["O", "2n", 0.3983, 0.5, 0.2564], ["O", "4o", 0.0708, 0.2536, 0.3077], ["O", "4o", 0.3176, 0.2373, 0.9131]], "relaxed_in": "r²SCAN", "starting_structure": "a guess, made by putting other elements into another crystal's structure, and relaxing or resizing it with learned potentials"}, "values": {"sites": {"Eu": {"isomer_shift_mm_per_s": -14.2, "quadrupole_coupling_mm_per_s": 6.88, "Vzz_1e21_V_per_m2": 5.48, "asymmetry": 0.99}}}, "ground_state": {"method": "r²SCAN", "program": "dft", "energy_above_hull_meV_per_atom": 15, "magnetic_order": "ferromagnetic", "kind_of_order_is_decided_in_this_method": false}, "notes_on_the_results": {"notes": ["At Eu the asymmetry is so near 1 that the quadrupole coupling and Vzz have no sign.", "No hyperfine field is given, since in our tests at Eu and Gd its contact part was 3 to 8 times the whole measured field.", "The remaining notes are on the crystal's structure and ground state.", "The magnetic order is undecided, since the lowest states are too close to rank with confidence.", "The gap depends on the order: in r²SCAN and on the same k-points, another state, with opposed spins and no net moment, has a gap that is 0.06 eV wider."]}, "run_times": {"this_property": ["r²SCAN single point with electric field gradients (19 atoms, 160 k-points, spin-polarised): 62 s on 16 vCPUs (Intel Xeon)."]}}